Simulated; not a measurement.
{"formula": "Sr2Ru2P2N", "space_group": "C2/m", "property": "Bader charges", "method": {"name": "r²SCAN, with Bader's analysis of the density", "program": "our DFT code", "known_error": "In our tests on over 100 crystals, our DFT code's and VASP's mean charges of an element differed by 0.01 e in the median, and by about 0.3 e at most, in perchlorates, where our DFT code's match a calculation with all the electrons."}, "notes": ["A Bader charge is not an oxidation state: in a salt it's usually smaller, and in an alloy it also counts how the atoms share the space.", "Our own script averages the atoms' charges, and gives any maximum of the density on a bond between two like atoms of a non-metal or metalloid to those atoms.", "Electrons between the atoms, as in an electride, count as an atom's unless the density has a maximum there."], "values": {"mean_charges_e": {"Sr": 1.4, "Ru": 0.09, "P": -0.85, "N": -1.3}, "mean_basin_volumes_Å3": {"Sr": 18.0, "Ru": 17.6, "P": 22.8, "N": 13.3}}, "structure": {"cell": {"a": 11.395, "b": 3.885, "c": 7.064, "beta": 123.72}, "sites": [["Sr", "4i", 0.4381, 0, 0.6868], ["Ru", "4i", 0.1872, 0, 0.0682], ["P", "4i", 0.1912, 0, 0.7411], ["N", "2a", 0, 0, 0]], "relaxed_in": "r²SCAN", "starting_structure": "a calculated one from the Alexandria database"}, "ground_state": {"method": "r²SCAN", "program": "our DFT code", "energy_above_hull_meV_per_atom": 84, "magnetic_order": "none"}, "run_times": {"this_property": ["Our DFT code, r²SCAN single point with Bader charges (7 atoms, 720 k-points): 7 s on 16 vCPUs (AMD EPYC)."]}}